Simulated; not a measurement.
{"formula": "IrSi3", "space_group": "P6_3mc", "property": "sound speeds, the Debye temperature, and rough estimates of the thermal conductivity", "method": {"name": "Christoffel's equation for sound, starting from the crystal as relaxed in SCAN", "program": "VASP 6.6.1", "in_general": "The elastic constants, from strained cells in the ground state's own method, give the speeds and the Debye temperature. Cahill's model gives the conductivity of a glass, and Slack's formula a rough one for the crystal, with no scattering calculated and the anharmonicity guessed from Poisson's ratio. In our test on 51 measured crystals, with r²SCAN's elastic constants, Slack's was typically off by a factor of 2.6, either way. The ground state's own program gives the stresses. Our own scripts fit the elastic constants to them, and apply the published formulas."}, "caution": "Some of these results are doubtful; see the notes after them.", "values": {"longitudinal_sound_speed_of_a_polycrystal_in_km/s": null, "shear_sound_speed_of_a_polycrystal_in_km/s": null, "Debye_mean_of_the_sound_speeds_in_km/s": null, "highest_sound_speed_in_any_direction_in_km/s": null, "lowest_sound_speed_in_any_direction_in_km/s": null, "acoustic_impedance_of_a_polycrystal_in_MRayl": null, "Debye_temperature_from_the_elastic_constants_in_K": null, "least_lattice_thermal_conductivity_at_300_K_by_Cahill's_model_in_W/(m_K)": null, "lattice_thermal_conductivity_at_300_K_by_Slack's_formula_in_W/(m_K)": null}, "structure": {"cell": {"a": 4.715, "c": 6.287}, "sites": [["Ir", "2b", "1/3", "2/3", 0], ["Si", "6c", 0.1676, 0.8324, 0.3316]], "relaxed_in": "SCAN", "starting_structure": "a calculated one from the Materials Project"}, "notes_on_the_results": {"notes": ["Sound, from the elastic constants by VASP's SCAN: there are no speeds to give.", "Stiffness: a strain of about 2% moves atoms by up to 0.32 Å, too far for the stresses to be taken as linear in it, so there are no reliable elastic constants. The crystal is very soft along that motion, or unstable. Atoms of the site Si move furthest, one of them roughly along [011], under the strain ε₁ = −0.5%, ε₂ = −1.5%, ε₄ = −1.5%, ε₅ = +2.6%, ε₆ = −1.7% (x along a and y in the plane of a and b).", "A linear fit to the stresses all the same gives, in GPa, C₁₁ = 59.8, C₁₂ = 327, C₁₃ = 64.8, C₃₃ = 198, C₄₄ = 5.7 (atoms relaxed under strains of about 2%, x along a and y in the plane of a and b). By those the crystal would be mechanically unstable. These numbers may be far off, and don't count as results."]}, "run_times": {"this_calculation": ["The learned potential PET-OMat, finite-difference Hessian to precondition DFT's relaxation, 4 runs (8 atoms): 10 s each on 4 vCPUs (AMD EPYC), summing to 40 s.", "VASP, SCAN relaxation in a fixed cell for the elastic constants, 2 runs (8 atoms, 2,156 k-points): 3.6 min (3 steps) and 4.6 min (4 steps) on 16 vCPUs.", "VASP, SCAN relaxation in a fixed cell for the elastic constants, 2 runs (8 atoms, 2,156 k-points): 37 min (13 steps) and 41 min (12 steps) on 32 vCPUs (AMD EPYC).", "Together these used 44 vCPU-hours."]}}